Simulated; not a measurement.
{"what": "Modifying a surface, as before an etch: NH₂ replaced by Cl, on AlN(0001), with NH₂ on three in four of the top Al atoms and NH₃ on the rest", "coverage": "3 exchanges in the cell, which is 3.0 per nm², or 1/4 for each (1×1) cell of the unreconstructed face", "series": "The coverage changes, through 1, 3, 6 and 9 in the cell.", "method": "Plane-wave PAW DFT in our DFT code, with a smooth cutoff centred on 570 eV, a Γ-centred 2×2 mesh, a dipole correction, and Gaussian smearing of 0.02 eV, extrapolated to zero. Slabs and gases were relaxed in r²SCAN+rVV10. RPBE, rev-vdW-DF2 and HSE06 are single points on the r²SCAN+rVV10 structures and lattice, and of those only rev-vdW-DF2 has dispersion. The cell keeps the untreated lattice, so a modified layer can be strained. Energies have no zero-point, thermal or spin–orbit terms, and none is a barrier. Each slab's energy had a search for lower electronic states, spin-polarised ones included (a lighter one in HSE06). Each gas is the lowest of a few shapes, in each functional's own lowest spin, which needn't be the measured ground state.", "starting_surface": "Al₄₈H₃₆N₆₀, over 100.1 Å². The slab was cut from the bulk crystal, with 4 bilayers, and H on three in four of the back's N atoms, which fills its bands. The lowest 2 bilayers and those H are held. The best arrangements from annealing with the learned potential PET-MAD-S were at most 0.01 eV lower in DFT. The slab is undoped, so the field of the crystal's spontaneous polarisation isn't screened by carriers. Its lowest empty level lies at its back, which narrows its gap and can take an adsorbate's electron.", "search": "Basin hopping with short anneals, on the learned potentials PET-MAD-XS and PET-MAD-S (1.6), which have no spin, tried 5,943 structures, with the added atoms on the surface, in its bonds and beneath it. The lowest structures on like materials and with other added elements were also tried here, first on a learned potential. The surface's own atoms could move, but none was added or lost beyond the exchange, which fixes only the net composition. A structure didn't count if a molecule had come off (but for a hydride that hydrogen bonds hold), if two like added atoms had bonded, if one lay among the held atoms, or if it stood over 6 Å above the starting top. DFT calculated 16 of them and relaxed 16, with PET-MAD-S choosing the optimiser's steps. The lowest in this cell needn't be the real surface's form, nor one that it can reach.", "known_errors": "This surface's values haven't been checked against measurements. On elemental metals, r²SCAN+rVV10 overbound 14 measured adatoms by a mean 12% of their bonds (0.41 eV), and RPBE erred by 5%. Against nine measured enthalpies of reactions among main-group gases, the bare electronic energies were off by a mean 2% (0.16 eV) in r²SCAN+rVV10, 8% in RPBE, 5% in rev-vdW-DF2 and 2% in HSE06. Against four of tungsten's fluorides, which also lack spin–orbit coupling, r²SCAN+rVV10 overbound by a mean 7% (0.9 eV). Removal energies haven't been checked against measurements, and aren't etch rates. They can jump by several eV between coverages, with how well the hole heals. Of about 1,600 whose remaining atoms another calculation also reached, a fifth were over 10% lower with the rest in its lowest known form. RPBE's removal energies can be far below the others'. In one test each on Si, TiN and HfO₂, relaxing the slabs in RPBE at its own volume raised them by 1, 5 and 19% (up to 0.65 eV), which closed under a fifth of that difference. A second search, twice as hard and from another seed, ended over 0.05 eV a cell above or below the first in 3 of 78 plain overlayers, and in 33 of 76 rebuilt layers. Those 33 differed by a median 3% of the mean reaction energy (0.04 eV), and four by over 10%. On the same structures and one k-point, VASP differed from our DFT code by a mean 0.7% in both 173 reaction energies (0.01 eV) and 100 removal energies (0.03 eV).", "lowest_structure_in_r²SCAN+rVV10": "The added atoms lie on the surface, and break none of its back bonds.", "reaction_energies_eV (negative is downhill)": [{"reaction": "NH₂(surface) + HCl(g) → Cl(surface) + NH₃(g)", "mean_from_the_starting_surface": {"r²SCAN+rVV10": -1.01, "RPBE": -0.94, "rev-vdW-DF2": -0.96, "HSE06": -1.0}, "methods_on_its_sign": "they agree", "mean_from_1_to_3_in_the_cell": {"r²SCAN+rVV10": -0.94, "RPBE": -0.87, "rev-vdW-DF2": -0.9, "HSE06": -0.94}}, {"reaction": "NH₂(surface) + 1/2 Cl₂(g) → Cl(surface) + 1/2 N₂(g) + H₂(g)", "mean_from_the_starting_surface": {"r²SCAN+rVV10": -0.97, "RPBE": -1.04, "rev-vdW-DF2": -0.98, "HSE06": -0.86}, "methods_on_its_sign": "they agree"}], "taking_off_an_atom": {"about": "The energy to take one atom of the surface into the gas, alone or with ligands from within 5 Å. PET-MAD-S ranked up to 12 unlike atoms that have enough within that reach, mostly with only their own and the nearest others, and DFT relaxed what the easiest of those left behind. That had no further search, so each value is an upper bound on its reaction's energy in this cell. A lone atom was taken from a modified site. Bonds and moves are net changes, since a like atom can drop into the hole. Only these products were tried.", "from_this_surface": [{"leaves_as": "AlCl₃(g)", "its_unpaired_electrons_in_r²SCAN+rVV10": 0, "energy_eV": {"r²SCAN+rVV10": 7.87, "RPBE": 4.89, "rev-vdW-DF2": 7.29, "HSE06": 6.66}, "methods_on_the_sign": "they agree", "bonds_cut": {"Al–N": 3, "Al–Cl": 2}, "its_ligands": "It had 1 of its 3 ligands, and took 2 from other atoms.", "atoms_tried": 2, "largest_move_of_the_rest_Å": 0.45, "with_the_rest_in_its_lowest_known_form": {"about": "Another calculation reached a lower structure of the remaining atoms, by taking AlBr₃ off the surface with NH₂ replaced by Br (3 in the cell). Getting there from this one may take several hops, which weren't calculated.", "energy_eV": {"r²SCAN+rVV10": 6.3, "RPBE": 3.32, "rev-vdW-DF2": 5.71, "HSE06": 5.16}}}]}, "the_modified_layer": {"about": "All in r²SCAN+rVV10, as means over each group. For the surface's own atoms, two numbers are the values before and after the modification. Bonds are judged by distance. A back bond joins two of the starting surface's atoms, other than H and terminal groups, and counts as broken once it's 25% longer or another atom has gone into it. ICOHP (more negative for a stronger covalent bond, and not a bond energy) and the bond order ICOBI come from our DFT code's own, still provisional projection, and compare only between bonds of the same elements. Bader's charges are left out where their basins are in doubt. Löwdin's depend on the projection, and show only trends.", "added_atoms": [{"atoms": "3 Cl, bonded to 1 Al", "height_over_those_Å": 2.2, "Bader_charge_e": -0.83, "Löwdin_charge_e": -0.33, "Cl–Al": {"length_Å": 2.2, "ICOHP_eV": -6.21, "ICOBI": 0.69}}], "lowest_and_highest_added_atom_over_the_starting_top_Å": [-0.3, -0.27], "mean_distance_to_the_nearest_like_added_atom_Å": {"Cl": 3.16}, "the_surface's_atoms": [{"atoms": "3 Al, bonded to 1 Cl of the added atoms", "rise_Å": -0.05, "Bader_charge_e": [2.5, 2.49], "change_of_Löwdin_charge_e": -0.07, "back_bonds_an_atom": {"before": 3.0, "kept": 3.0}, "kept_back_bonds": {"to": "N", "length_Å": [1.899, 1.879], "ICOHP_eV": [-5.56, -5.67], "ICOBI": [0.601, 0.626]}}], "broken_back_bonds_in_the_cell": 0}, "levels_eV": {"about": "The edges are the highest filled and lowest empty levels on the mesh, from the vacuum over the top face. The whole slab's are often states of its untreated back, so the upper half's take only levels with a third or more of their weight above about the starting slab's middle, and can jump by 1 eV or more as a level crosses that share. They are a thin slab's, which may be surface states, and aren't the bulk's ionisation energy or electron affinity.", "edges": {"r²SCAN+rVV10": {"before": {"whole_slab": [-5.17, -2.33], "upper_half": [-5.17, -0.79]}, "after": {"whole_slab": [-5.66, -3.3], "upper_half": [-5.66, "none near the gap"]}}, "HSE06": {"before": {"whole_slab": [-5.81, -2.39], "upper_half": [-5.81, -0.76]}, "after": {"whole_slab": [-6.31, -3.38], "upper_half": [-6.31, "none near the gap"]}}}, "rise_of_the_vacuum_level_over_the_held_atoms'_potential": {"r²SCAN+rVV10": 0.97, "RPBE": 0.93, "rev-vdW-DF2": 0.92, "HSE06": 0.99}}, "other_structures": {"others_that_r²SCAN+rVV10_relaxed_to_within_0.01_to_0.2_eV_a_cell": 4, "some_with_other_sites_or_bonds (which needn't be the next lowest)": [{"r²SCAN+rVV10_energy_above_this_one_eV_a_cell": 0.13, "added_atoms": "3 Cl bonded to 1 Al. Broken bonds of the surface's own: 3."}]}, "structure": {"about": "Relaxed in r²SCAN+rVV10, in Cartesian Å, and without its 81 deepest atoms.", "cell": [[10.752, 0.0, 0.0], [-5.376, 9.311, 0.0], [0.0, 0.0, 31.0]], "added": ["Cl -0.95 7.77 13.24", "Cl 7.14 3.12 13.24", "Cl 1.84 9.28 13.21"], "others": ["H -3.10 8.76 13.49", "H 5.22 4.76 13.45", "H 9.07 1.43 13.43", "H 1.62 5.33 13.42", "H 1.42 6.95 13.42", "H 5.16 1.20 13.41", "H -3.07 6.85 13.41", "H -0.19 2.06 13.41", "H 7.07 5.36 13.40", "H -0.76 5.50 13.35", "H -1.58 4.07 13.33", "H 2.49 3.62 13.33", "H 0.93 0.37 13.32", "H 3.66 5.20 13.29", "H 4.55 8.67 13.28", "H 1.73 2.20 13.28", "H 3.69 7.23 13.28", "H 3.50 1.19 13.21", "H 4.35 2.66 13.19", "H 5.39 7.18 13.19", "H 0.10 4.06 13.15", "N 4.38 1.65 12.94", "N 7.01 6.26 12.94", "N -0.79 4.57 12.93", "N -0.81 1.42 12.93", "N 4.37 4.57 12.93", "N 1.86 6.18 12.93", "N 4.52 7.71 12.93", "N 1.84 0.16 12.92", "N 1.68 3.15 12.92", "Al 7.15 6.22 11.10", "Al -0.88 1.54 11.10", "Al 1.80 6.20 11.10", "Al 1.79 0.01 11.10", "Al 4.47 4.66 11.09", "Al 1.79 3.10 11.07", "Al 1.80 9.31 11.03", "Al -0.90 7.76 11.03", "Al 7.17 3.11 11.03", "Al 4.47 1.56 11.01", "Al 4.49 7.75 11.00", "Al -0.89 4.65 11.00", "N 6.27 1.55 10.47", "N 6.27 4.65 10.46", "N 0.90 7.76 10.46", "N -1.79 6.21 10.46", "N 8.96 3.10 10.46", "N -1.78 9.31 10.45", "N 0.89 1.55 10.45", "N 3.58 9.31 10.45", "N -4.47 7.77 10.44", "N 3.58 6.21 10.43", "N 0.90 4.66 10.43", "N 3.58 3.11 10.43"]}, "run_times": ["r²SCAN+rVV10 relaxation of the starting surface in our DFT code, with other functionals' single points (144 atoms): 1,039 s on 16 vCPUs (Intel Xeon).", "r²SCAN+rVV10 relaxations of a gas in our DFT code, with other functionals' single points, 6 runs (2 to 4 atoms): 29 to 291 s each on 8 vCPUs (AMD EPYC).", "r²SCAN+rVV10 relaxations with the treatment undone, in our DFT code (144 atoms): 428 s on 16 vCPUs (Intel Xeon 6975P-C).", "HSE06 single points in our DFT code, from r²SCAN+rVV10's states, 2 runs (138 to 144 atoms): 499 to 1,310 s each on 32 vCPUs (Intel Xeon).", "basin hopping on the learned potentials PET-MAD-XS and PET-MAD-S (1.6), 2 runs (138 atoms): 1,805 to 2,096 s each on 16 vCPUs (AMD EPYC).", "r²SCAN+rVV10 relaxations of a coverage's candidates in our DFT code, with other functionals' single points (138 atoms): 4,641 s on 16 vCPUs (Intel Xeon).", "relaxations with a learned potential, and not DFT, 2 runs (138 atoms): 2 s each on one shared H100.", "r²SCAN+rVV10 relaxations of the surfaces that products leave behind, in our DFT code, with other functionals' single points (134 atoms): 1,034 s on 16 vCPUs (Intel Xeon 6975P-C)."]}